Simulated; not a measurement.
{"formula": "LaSbS2Br2", "space_group": "P2_1/c", "property": "electric field gradients and quadrupole couplings", "method": {"name": "r²SCAN+rVV10", "program": "dft", "known_error": "In our tests on 74 crystals, 83 quadrupole couplings of various elements lay typically 10% from the measured ones, and within 25% four times in five, though small ones can be far off."}, "notes": ["The gradients are for atoms at rest. Vzz is the tensor's principal value of largest size. A coupling is the size of eQVzz/h, for the isotope's tabulated quadrupole moment Q (Stone, IAEA, INDC(NDS)-0833, 2021). A site's number counts its element's sites in the structure's order.", "Spin–orbit coupling is left out, which can move the gradients at and beside Sb. In our tests it moved some heavy elements' by next to nothing, and Bi's in Bi₂Se₃ by over half.", "The remaining notes are on the crystal's structure and ground state.", "The gap in r²SCAN+rVV10 is typically 20 to 30% too narrow, by our tests."], "caution": "Some of these results are doubtful; see the notes after them.", "values": {"sites": {"La1": {"Vzz_1e21_V_per_m2": 4.84, "asymmetry": 0.18, "isotope": "139La", "quadrupole_coupling_size_MHz": 24.1, "highest_NQR_line_MHz": 5.15}, "La2": {"Vzz_1e21_V_per_m2": -6.5, "asymmetry": 0.88, "isotope": "139La", "quadrupole_coupling_size_MHz": 32.4, "highest_NQR_line_MHz": 6.36}, "Sb1": {"Vzz_1e21_V_per_m2": -29.2, "asymmetry": 0.2, "isotope": "121Sb", "quadrupole_coupling_size_MHz": 384, "highest_NQR_line_MHz": 114}, "Sb2": {"Vzz_1e21_V_per_m2": -25.9, "asymmetry": 0.4, "isotope": "121Sb", "quadrupole_coupling_size_MHz": 341, "highest_NQR_line_MHz": 99.2}, "S1": {"Vzz_1e21_V_per_m2": -12.5, "asymmetry": 0.36, "isotope": "33S", "quadrupole_coupling_size_MHz": 20.9, "highest_NQR_line_MHz": 10.7}, "S2": {"Vzz_1e21_V_per_m2": 12.1, "asymmetry": 0.13, "isotope": "33S", "quadrupole_coupling_size_MHz": 20.4, "highest_NQR_line_MHz": 10.2}, "S3": {"Vzz_1e21_V_per_m2": 10.9, "asymmetry": 0.03, "isotope": "33S", "quadrupole_coupling_size_MHz": 18.4, "highest_NQR_line_MHz": 9.18}, "S4": {"Vzz_1e21_V_per_m2": -12.8, "asymmetry": 0.33, "isotope": "33S", "quadrupole_coupling_size_MHz": 21.5, "highest_NQR_line_MHz": 10.9}, "Br1": {"Vzz_1e21_V_per_m2": -11.5, "asymmetry": 0.26, "Vzz_axis": "at 88° to its shortest bond (to La)", "isotope": "79Br", "quadrupole_coupling_size_MHz": 85.6, "highest_NQR_line_MHz": 43.3}, "Br2": {"Vzz_1e21_V_per_m2": -2.95, "asymmetry": 0.6, "Vzz_axis": "at 85° to its shortest bond (to La)", "isotope": "79Br", "quadrupole_coupling_size_MHz": 22.0, "highest_NQR_line_MHz": 11.7}, "Br3": {"Vzz_1e21_V_per_m2": -5.13, "asymmetry": 0.63, "Vzz_axis": "at 77° to its shortest bond (to La)", "isotope": "79Br", "quadrupole_coupling_size_MHz": 38.3, "highest_NQR_line_MHz": 20.4}, "Br4": {"Vzz_1e21_V_per_m2": -13.0, "asymmetry": 0.21, "Vzz_axis": "at 82° to its shortest bond (to La)", "isotope": "79Br", "quadrupole_coupling_size_MHz": 97.3, "highest_NQR_line_MHz": 49.0}}}, "structure": {"cell": {"a": 8.796, "b": 9.226, "c": 17.235, "beta": 104.43}, "sites": [["La", "4e", 0.1125, 0.1307, 0.2354], ["La", "4e", 0.3775, 0.6239, 0.256], ["Sb", "4e", 0.2277, 0.6584, 0.9462], ["Sb", "4e", 0.2328, 0.0464, 0.9569], ["S", "4e", 0.0287, 0.6498, 0.4492], ["S", "4e", 0.1613, 0.6699, 0.8017], ["S", "4e", 0.1644, 0.0703, 0.8121], ["S", "4e", 0.4262, 0.6481, 0.4483], ["Br", "4e", 0.0532, 0.617, 0.1261], ["Br", "4e", 0.3375, 0.5668, 0.6573], ["Br", "4e", 0.3419, 0.1801, 0.6647], ["Br", "4e", 0.4223, 0.1208, 0.3685]], "relaxed_in": "r²SCAN+rVV10", "starting_structure": "a measured one from the Crystallography Open Database"}, "ground_state": {"method": "r²SCAN+rVV10", "program": "dft", "energy_above_hull_meV_per_atom": 0, "magnetic_order": "none"}, "notes_on_the_results": {"notes": ["By Löwdin's projections, Br1's p orbital along the axis of Vzz holds 1.89 electrons, and the two across it 1.78 each on average; Br3's p orbital along the axis of Vzz holds 1.84 electrons, and the two across it 1.77 each on average; Br4's p orbital along the axis of Vzz holds 1.89 electrons, and the two across it 1.78 each on average. These counts move charge from anions to cations, so they compare only between sites with like neighbours, and to about 0.03 electron. In our tests an imbalance of under 0.2 electron followed the gradient poorly.", "Where the asymmetry is near 1, Vzz's sign and axis say little."]}, "run_times": {"this_property": ["r²SCAN+rVV10 single point with electric field gradients (48 atoms, 36 k-points): 44 s on 16 vCPUs (AMD EPYC).", "r²SCAN+rVV10 single point (48 atoms, 36 k-points): 66 s on 16 vCPUs (AMD EPYC).", "Together these used 29 vCPU-minutes."]}}